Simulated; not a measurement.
{"formula": "(H3O)Al(H5O2)F5·2H2O", "space_group": "Pc", "property": "Pockels effect", "method": {"name": "r²SCAN perturbation theory for χ⁽²⁾, the Raman tensors and the Born charges, and r²SCAN+rVV10 finite displacements for the vibrations at Γ, in a clamped cell at 0 K and at low optical frequency", "program": "The DFT code, with our own scripts for combining those by Veithen, Gonze and Ghosez's formula", "known_error": "The error of these figures isn't known, since our tests against measurement counted no such run."}, "notes": ["The groups that contain hydrogen are held in one orientation here. In a real crystal such groups often turn or are disordered, which can average their share of the effect away.", "The remaining notes are on the crystal's structure and ground state.", "The gap in r²SCAN+rVV10 is typically 20 to 30% too narrow, by our tests."], "caution": "Some of these results are doubtful; see the notes after them.", "values": {"largest_r_pm_per_V": null, "largest_n3r_pm_per_V": null, "largest_n3r_over_the_permittivity_along_the_field_pm_per_V": null}, "structure": {"cell": {"a": 7.798, "b": 3.635, "c": 13.51, "beta": 108.46}, "sites": [["Al", "2a", -0.0009, 0.017, 0.0008], ["O", "2a", 0.1544, 0.3878, 0.7855], ["O", "2a", 0.4704, 0.3087, 0.1751], ["O", "2a", 0.5001, 0.3542, 0.4966], ["O", "2a", 0.5375, 0.3173, 0.8339], ["O", "2a", 0.8506, 0.3864, 0.216], ["H", "2a", 0.1671, 0.2188, 0.7307], ["H", "2a", 0.1678, 0.2412, 0.8497], ["H", "2a", 0.3463, 0.2109, 0.1543], ["H", "2a", 0.3911, 0.2003, 0.4792], ["H", "2a", 0.4849, 0.4365, 0.1142], ["H", "2a", 0.5065, 0.4831, 0.7632], ["H", "2a", 0.5217, 0.4548, 0.8956], ["H", "2a", 0.606, 0.1915, 0.519], ["H", "2a", 0.6623, 0.2133, 0.8515], ["H", "2a", 0.8336, 0.2431, 0.1509], ["H", "2a", 0.8326, 0.2178, 0.2692], ["H", "2a", 1.003, 0.4964, 0.251], ["F", "2a", 0.1501, 0.0231, 0.1316], ["F", "2a", 0.1887, 0.0199, 0.952], ["F", "2a", 0.8067, 0.0243, 0.0477], ["F", "2a", 0.8437, 0.0244, 0.8693], ["F", "2a", 0.9975, 0.4809, 0.4997]], "relaxed_in": "r²SCAN+rVV10", "starting_structure": "a calculated one from the Materials Project"}, "ground_state": {"method": "r²SCAN+rVV10", "program": "dft", "energy_above_hull_meV_per_atom": 0, "magnetic_order": "none"}, "notes_on_the_results": {"notes": ["This run failed a check, so its figures are only in these notes, as calculated, and aren't given as values. Most of the result comes from the ions, and a proton lies in a short hydrogen bond. Harmonic vibrations describe such a bond poorly, since they leave out the proton's zero-point motion and tunnelling.", "The electrons' response keeps r²SCAN's own gap, which is about 7.1 eV on its k-mesh, though a mesh can miss the band edges. The cell is clamped, as above its acoustic resonances, so the part that a piezoelectric strain adds is left out.", "r in pm/V, with its electrons' and its ions' parts in brackets, and x along a, y along b and z normal to both: r₃₃ = +2.63 (+0.13, +2.50), r₁₃ = −0.63 (0.00, −0.63), r₂₃ = −0.45 (+0.02, −0.46), r₄₂ = −0.30 (+0.02, −0.31), r₃₁ = +0.29 (0.00, +0.29), r₁₁ = +0.28 (+0.02, +0.26), and the other independent entries are smaller.", "The largest coefficient for any polarisation of the light and direction of the field is 2.64 pm/V, for light polarised along z and a field at θ = 6° from z and φ = 0° from x. The clamped permittivity along that field is 9.65.", "Of that coefficient, taken as positive, the electrons give +0.13 pm/V and the ions +2.52. The ions' largest part comes from the vibration at 180 cm⁻¹ (+0.90 pm/V, with its kinetic energy 66% on O and 24% on F). With the force constants stiffer by an assumed error of 0.06 eV/Å², the largest r would be about 2.46 pm/V. With them as much softer, it could change far more.", "The electrons' refractive index n at low frequency is 1.400 for light polarised along b; 1.420 at θ = 78° from z and φ = 0° from x; 1.442 at θ = 12° from z and φ = 180° from x (x lies along a, and z is normal to a and b). A field E changes the refractive index n by −n³rE/2.", "The product n³r reaches 7.90 pm/V, for about the same light and field as r.", "The ratio of n³r to the clamped permittivity along the field reaches 0.86 pm/V, for light polarised along z and a field along c. There n is 1.441, the clamped permittivity is 8.39, and r is 2.40 pm/V, of which the electrons give +0.12 pm/V and the ions +2.28. The ions' largest part comes from the vibration at 180 cm⁻¹ (+0.87 pm/V, with its kinetic energy 66% on O and 24% on F). With the force constants stiffer by an assumed error of 0.06 eV/Å², the r in the largest n³r over the permittivity would be about 2.23 pm/V. With them as much softer, it could change far more.", "A proton lies in a short hydrogen bond, which harmonic vibrations describe poorly, so the ions' part is rough."]}, "run_times": {"this_property": ["r²SCAN DFPT Raman tensors and χ⁽²⁾ with their ground state (46 atoms, 20 k-points, 36-point k-mesh for the density and further k-points of its own for the field's response): 92 s on 16 vCPUs (Intel Xeon).", "r²SCAN+rVV10 finite-difference Γ-point phonons with their ground state (46 atoms, 24 k-points): 13 min on 16 vCPUs (Intel Xeon).", "r²SCAN DFPT permittivity and Born charges with their ground state (46 atoms, 24 k-points, further k-points of its own for the field's response): 28 s on 16 vCPUs (Intel Xeon).", "Together these used 4.1 vCPU-hours."]}}